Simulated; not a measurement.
{"title": "Mg(C₅H₅)₂(g) → MgC₅H₅* + C₅H₅*, at two top atoms that face each other across a trough (bare Ga and bare P) on GaP(110)", "sort": "dissociative adsorption", "process": "epitaxy on GaP from the vapour, or its doping, pretreatment or contamination", "equation": "Mg(C₅H₅)₂(g) → MgC₅H₅* + C₅H₅*", "surface": "GaP(110): unreconstructed, and the face of cleavage rather than the usual one of growth. It is clean. The site is two top atoms that face each other across a trough (Ga and P), which are bare. In the equation, * marks a group on the surface.", "molecules": ["magnesocene"], "series": [{"series": "dissociative adsorption, as the site changes (reaction: Mg(C₅H₅)₂(g) → MgC₅H₅* + C₅H₅*; crystal: GaP; face: (110); cover of the other sites: none)", "what_changes": "the site", "here": "at two top atoms that face each other across a trough (bare Ga and bare P)"}, {"series": "dissociative adsorption, as the crystal changes (reaction: Mg(C₅H₅)₂(g) → MgC₅H₅* + C₅H₅*; face: (110); cover of the other sites: none; site: two top atoms that face each other across a trough)", "what_changes": "the crystal", "here": "GaP, at two top atoms that face each other across a trough (bare Ga and bare P)"}], "method": {"slab": "The slab has 5 atomic layers, and was built at the bulk's r²SCAN+rVV10 lattice constants. Its lowest layer is held, as is the underside's ending of H. The top's reconstruction and cover were chosen, and weren't tested against others. For this record DFT relaxed all but the 24 held atoms of the slab's 72 (Ga₃₀P₃₀H₁₂), in a periodic cell of 11.53 by 10.87 Å at 90° (1.25 nm²) that is 27.5 Å high.", "dft": "Plane-wave PAW DFT in our DFT code, with a cutoff of 510 eV (around which the plane waves fade out), a 2×2 mesh of k-points shifted from Γ by 0.5 and 0.5 of a step, Gaussian smearing of 0.02 eV and a dipole correction. Each gas is one molecule in a box, at the same cutoff. Structures were converged on r²SCAN+rVV10's own forces, to 0.03 eV/Å unless a doubt says otherwise, by our optimiser, in which a learned potential only chooses the next point. Each energy is then a single point with a search for lower electronic states, magnetic ones included. The values in HSE06-D3(BJ), rev-vdW-DF2, RPBE and ωB97M-V are such single points on r²SCAN+rVV10's structures, and not those methods' own minima or saddles. RPBE has no dispersion term, so can put a state that dispersion binds, as it does a large adsorbed molecule, far too high.", "search": "Paths were searched with the potential PET-MAD (PET-MAD-S 1.6, learned from r²SCAN without spin), with D3(BJ) added. From 2 choices of reacting atoms it relaxed 101 poses with the bonds half made, tried to climb from 15 of them to saddles, and drove the bonds from 10 other starts, and found 11 paths, repeats included. The choices were of these sorts: MgC₅H₅ goes to the Ga atom and C₅H₅ to the P atom; MgC₅H₅ goes to the P atom and C₅H₅ to the Ga atom. 2 of the lowest paths were then tried in DFT. The record gives one that runs downhill from the gas if there is one, and otherwise the lowest, preferring those without side reactions. Each saddle has a negative curvature in DFT, and was followed down on both sides. A lower path, or another reaction altogether, may exist. Any barrier between the gas and the path's start wasn't searched for in DFT.", "warnings": "The optimiser's points go through the program's interface for dynamics, which can warn of a trajectory's energy whenever the search jumps to an unrelated structure. A real change of electronic state at a given structure shows against its single point, and is then listed as a doubt."}, "known_errors": ["This sort of step missed our check against measurements. Against 3 measured activation energies of hydrides' and HCl's sticking on Si(001) and Ge(001), with zero-point terms added and the lowest of our mechanisms for each, r²SCAN+rVV10 was off by 0.33 eV on average (98% of their mean size), and too low in each. On the same structures the error was 0.26 eV (77%) in HSE06-D3(BJ), 0.21 eV (62%) in rev-vdW-DF2, 0.19 eV (57%) in RPBE. An apparent activation energy of sticking is only a rough measure of the saddle's energy from the gas.", "In 94 random steps of this kind, a second search with two to four times the tries found a path more than 0.1 eV lower, or one with no barrier, in 6, where barriers averaged 1.0 eV. Six slower ones hadn't ended, and neither search can find a mechanism that wasn't among its routes.", "On our structures, mostly of non-metals, VASP's single points repeated 133 of r²SCAN+rVV10's barriers to 0.008 eV on average (1% of their mean size), and 159 reaction energies to 0.012 eV (1%). A finer k-mesh moved such values by under 0.01 eV on average (under 1%), and by 0.17 eV at most.", "Energies are electronic ones, extrapolated to no smearing, with no zero-point, thermal or entropy terms and no spin–orbit coupling. They hold for this slab and coverage, and the slab's size wasn't varied for this case."], "doubts": ["Some of these results are doubtful; see the notes after them."], "reacting_bonds": {"site_and_mechanism": "MgC₅H₅ goes to the Ga atom and C₅H₅ to the P atom", "bonds_to_break": ["Mg73–C74", "Mg73–C75", "Mg73–C76", "Mg73–C77", "Mg73–C78"]}, "outcome": "Three saddles were found on the path.", "values": [{"quantity": "barrier, for a part of the step", "definition": "The energy of saddle 3 less that of intermediate 1. It's the path's largest rise from a minimum to a later saddle. In RPBE, another of the path's saddles or minima gives a larger value, which is the one given.", "eV": null}, {"quantity": "saddle's energy from the gas, for a part of the step", "definition": "The energy of saddle 3 less that of the reactants apart. It's negative where the saddle lies below the gas's level.", "eV": null}, {"quantity": "reverse barrier, for a part of the step, out of an earlier well", "definition": "The energy of saddle 1 less that of intermediate 1. It's the largest such rise on the way back from the path's end. In ωB97M-V, another of the path's saddles or minima gives a larger value, which is the one given. Intermediate 1 comes before the step's own change is complete, and from the path's end back to it the largest rise is only 0.19 eV in r²SCAN+rVV10.", "eV": null}, {"quantity": "largest rise", "definition": "Each method's own largest rise from one state to a later one, between the reactants and the products, among the states that it calculated. In r²SCAN+rVV10 it's from intermediate 1 to saddle 3.", "eV": null}, {"quantity": "adsorption energy", "definition": "The energy of intermediate 1 less that of the reactants apart. It's negative where the gas binds, before it reacts. In that state a ligand has slipped on its centre (Mg73–C85, Mg73–C86 and Mg73–C87 parted). Only places near the reacting sites were searched.", "eV": {"r²SCAN+rVV10": -1.07, "HSE06-D3(BJ)": -1.34, "rev-vdW-DF2": -0.95, "RPBE": 0.28, "ωB97M-V": -1.1}, "agreement": "The slab's 4 methods with dispersion agree on the sign, and span 0.39 eV, or 36% of r²SCAN+rVV10's value. RPBE, without dispersion, has the opposite sign to r²SCAN+rVV10."}, {"quantity": "reaction energy", "definition": "The energy of the path's end less that of the reactants apart. It's negative where the step releases energy. The product is the minimum in which this path ends, and may not be the lowest.", "eV": null}], "notes": ["Where two minima follow each other on the path, the saddle between them wasn't located. They can differ in conformation or in bonding.", "No rate is given, since the barrier or the vibrations that were calculated don't support one."], "states": {"about": "All of these are r²SCAN+rVV10's, unless a key names another method. An atom's number is its place in the cell, and a bonded neighbour is any atom within about 1.3 times the sum of the covalent radii, which at a saddle can be a mere contact. Energies count from the surface before the step, with any arriving gas far away. An imaginary wavenumber is from DFT's curvature along a direction that the optimiser's model gave, so its size is a lower limit. Stiff vibrations are the harmonic ones above 1300 cm⁻¹, of the atoms around the reacting bonds alone. A slab's gap and edges are those of the whole thin slab at its k-points, surface states and underside included, so they aren't the material's own. Those points omit Γ, so they can overstate even the slab's gap, and serve only to compare states. Where a molecule has no bound empty level, its LUMO is a state of its box. The dipole is the whole cell's, and is positive where its positive end is on top.", "in_order": [{"state": "the surface before the step", "is": "a minimum", "bonded_neighbours_Å": {"Ga5": "P2 2.31, P3 2.31, P17 2.32", "P8": "Ga11 2.31, Ga10 2.31, Ga20 2.37"}, "bader_charges_e": {"Ga5": 0.84, "P8": -0.8}, "gap_eV": {"r²SCAN+rVV10": 1.87, "HSE06-D3(BJ)": 2.34}, "band_edges_from_the_vacuum_eV": {"r²SCAN+rVV10": {"highest_filled": -5.8, "lowest_empty": -3.92}, "HSE06-D3(BJ)": {"highest_filled": -6.03, "lowest_empty": -3.69}}, "dipole_e_Å": -0.25}, {"state": "the arriving gas", "is": "a molecule of MgC₁₀H₁₀", "lengths_Å": {"Mg73–C74": 2.32, "Mg73–C75": 2.32, "Mg73–C76": 2.32, "Mg73–C77": 2.32, "Mg73–C78": 2.32}, "bonded_neighbours_Å": {"Mg73": "10 C at 2.32 to 2.32", "C74": "H79 1.08, C78 1.42, C75 1.42, Mg73 2.32", "C75": "H80 1.08, C76 1.42, C74 1.42, Mg73 2.32", "C76": "H81 1.08, C75 1.42, C77 1.42, Mg73 2.32", "C77": "H82 1.08, C78 1.42, C76 1.42, Mg73 2.32", "C78": "H83 1.08, C74 1.42, C77 1.42, Mg73 2.32"}, "bader_charges_e": {"Mg73": 1.71, "C74": -0.2, "C75": -0.2, "C76": -0.2, "C77": -0.2, "C78": -0.2}, "homo_lumo_gap_eV": {"r²SCAN+rVV10": 5.24, "HSE06-D3(BJ)": 5.37}}, {"state": "the path's start", "is": "a minimum", "energy_eV": -0.86, "lengths_Å": {"Mg73–Ga5": 5.21, "C74–P8": 6.65, "Mg73–C74": 2.31, "Mg73–C75": 2.3, "Mg73–C76": 2.3, "Mg73–C77": 2.3, "Mg73–C78": 2.3}, "bonded_neighbours_Å": {"Ga5": "P17 2.30, P2 2.31, P3 2.31", "P8": "Ga10 2.30, Ga11 2.34, Ga20 2.34", "Mg73": "10 C at 2.30 to 2.40", "C74": "H79 1.08, C75 1.42, C78 1.42, Mg73 2.31", "C75": "H80 1.08, C74 1.42, C76 1.42, Mg73 2.30", "C76": "H81 1.08, C75 1.42, C77 1.42, Mg73 2.30", "C77": "H82 1.08, C76 1.42, C78 1.42, Mg73 2.30", "C78": "H83 1.08, C74 1.42, C77 1.42, Mg73 2.30"}, "bader_charges_e": {"Ga5": 0.83, "P8": -0.81, "Mg73": 1.71, "C74": -0.2, "C75": -0.2, "C76": -0.21, "C77": -0.21, "C78": -0.21, "sum over the atoms from the gas": 0.11}, "gap_eV": {"r²SCAN+rVV10": 1.88, "HSE06-D3(BJ)": 2.34}, "dipole_e_Å": 0.38, "other_bonds_since_the_reactants": "Ga11–C84 formed"}, {"state": "saddle 1", "is": "a saddle", "energy_eV": -0.8, "lengths_Å": {"Mg73–Ga5": 4.21, "C74–P8": 5.61, "Mg73–C74": 2.33, "Mg73–C75": 2.32, "Mg73–C76": 2.31, "Mg73–C77": 2.31, "Mg73–C78": 2.32}, "angles_deg": {"C74–Mg73–Ga5": 82, "C75–Mg73–Ga5": 64, "C76–Mg73–Ga5": 88, "C77–Mg73–Ga5": 121, "C78–Mg73–Ga5": 117, "Mg73–C74–P8": 120}, "imaginary_wavenumber_per_cm": 39, "bonded_neighbours_Å": {"Ga5": "P17 2.29, P2 2.31, P3 2.31", "P8": "Ga10 2.30, Ga20 2.34, Ga11 2.35", "Mg73": "10 C at 2.29 to 2.58", "C74": "H79 1.08, C75 1.42, C78 1.42, Mg73 2.33", "C75": "H80 1.08, C74 1.42, C76 1.42, Mg73 2.32", "C76": "H81 1.08, C77 1.42, C75 1.42, Mg73 2.31", "C77": "H82 1.08, C76 1.42, C78 1.42, Mg73 2.31", "C78": "H83 1.08, C74 1.42, C77 1.42, Mg73 2.32"}, "bader_charges_e": {"Ga5": 0.84, "P8": -0.81, "Mg73": 1.72, "C74": -0.2, "C75": -0.2, "C76": -0.2, "C77": -0.19, "C78": -0.2, "sum over the atoms from the gas": 0.14}, "gap_eV": {"r²SCAN+rVV10": 1.86, "HSE06-D3(BJ)": 2.33}, "dipole_e_Å": 0.23, "other_bonds_since_the_reactants": "Ga11–C84 formed"}, {"state": "intermediate 1", "is": "a minimum", "energy_eV": -1.07, "lengths_Å": {"Mg73–Ga5": 3.73, "C74–P8": 5.24, "Mg73–C74": 2.35, "Mg73–C75": 2.36, "Mg73–C76": 2.32, "Mg73–C77": 2.29, "Mg73–C78": 2.3}, "bonded_neighbours_Å": {"Ga5": "P17 2.28, P3 2.30, P2 2.32", "P8": "Ga10 2.29, Ga20 2.32, Ga11 2.35", "Mg73": "C88 2.27, C77 2.29, C78 2.30, C76 2.32, C74 2.35, C75 2.36, C84 2.60, P2 2.58", "C74": "H79 1.08, C75 1.42, C78 1.42, Mg73 2.35", "C75": "H80 1.08, C74 1.42, C76 1.42, Mg73 2.36", "C76": "H81 1.08, C77 1.42, C75 1.42, Mg73 2.32", "C77": "H82 1.08, C76 1.42, C78 1.42, Mg73 2.29", "C78": "H83 1.08, C74 1.42, C77 1.42, Mg73 2.30"}, "bader_charges_e": {"Ga5": 0.85, "P8": -0.8, "Mg73": 1.69, "C74": -0.19, "C75": -0.19, "C76": -0.2, "C77": -0.2, "C78": -0.21, "sum over the atoms from the gas": 0.23}, "gap_eV": {"r²SCAN+rVV10": 1.87, "HSE06-D3(BJ)": 2.34}, "dipole_e_Å": 0.01, "other_bonds_since_the_reactants": "P2–Mg73 and Ga11–C84 formed, and Mg73–C85, Mg73–C86 and Mg73–C87 parted"}, {"state": "saddle 2", "is": "a saddle", "energy_eV": -0.93, "lengths_Å": {"Mg73–Ga5": 3.21, "C74–P8": 3.98, "Mg73–C74": 2.72, "Mg73–C75": 2.77, "Mg73–C76": 2.49, "Mg73–C77": 2.23, "Mg73–C78": 2.37}, "angles_deg": {"C74–Mg73–Ga5": 68, "C75–Mg73–Ga5": 50, "C76–Mg73–Ga5": 69, "C77–Mg73–Ga5": 101, "C78–Mg73–Ga5": 98, "Mg73–C74–P8": 135}, "imaginary_wavenumber_per_cm": 33, "bonded_neighbours_Å": {"Ga5": "P17 2.32, P3 2.33, P2 2.34", "P8": "Ga10 2.29, Ga20 2.34, Ga11 2.35", "Mg73": "C77 2.23, C88 2.26, C78 2.37, C76 2.49, C84 2.49, P2 2.49", "C74": "H79 1.08, C78 1.40, C75 1.42", "C75": "H80 1.09, C74 1.42, C76 1.43", "C76": "H81 1.08, C77 1.41, C75 1.43, Mg73 2.49", "C77": "H82 1.08, C76 1.41, C78 1.44, Mg73 2.23", "C78": "H83 1.08, C74 1.40, C77 1.44, Mg73 2.37"}, "bader_charges_e": {"Ga5": 0.89, "P8": -0.82, "Mg73": 1.68, "C74": -0.08, "C75": -0.24, "C76": -0.15, "C77": -0.27, "C78": -0.22, "sum over the atoms from the gas": 0.31}, "gap_eV": {"r²SCAN+rVV10": 1.91, "HSE06-D3(BJ)": 2.39}, "dipole_e_Å": 0.36, "other_bonds_since_the_reactants": "P2–Mg73 and Ga11–C84 formed, and Mg73–C85, Mg73–C86 and Mg73–C87 parted"}, {"state": "intermediate 2", "is": "a minimum", "energy_eV": -0.99, "lengths_Å": {"Mg73–Ga5": 3.24, "C74–P8": 3.59, "Mg73–C74": 3.19, "Mg73–C75": 3.15, "Mg73–C76": 2.61, "Mg73–C77": 2.26, "Mg73–C78": 2.67}, "other_bonds_since_the_reactants": "P2–Mg73, Ga5–C75 and Ga11–C84 formed"}, {"state": "intermediate 3", "is": "a minimum", "energy_eV": -1.04, "lengths_Å": {"Mg73–Ga5": 3.41, "C74–P8": 3.37, "Mg73–C74": 3.69, "Mg73–C75": 3.4, "Mg73–C76": 2.59, "Mg73–C77": 2.39, "Mg73–C78": 3.16}, "other_bonds_since_the_reactants": "P2–Mg73 and Ga5–C75 formed"}, {"state": "intermediate 4", "is": "a minimum", "energy_eV": -1.03, "lengths_Å": {"Mg73–Ga5": 3.15, "C74–P8": 3.41, "Mg73–C74": 4.01, "Mg73–C75": 3.39, "Mg73–C76": 2.47, "Mg73–C77": 2.71, "Mg73–C78": 3.66}, "other_bonds_since_the_reactants": "P2–Mg73, P3–Mg73 and Ga5–C75 formed"}, {"state": "saddle 3", "is": "a saddle", "energy_eV": -0.05, "lengths_Å": {"Mg73–Ga5": 3.13, "C74–P8": 2.34, "Mg73–C74": 4.89, "Mg73–C75": 4.06, "Mg73–C76": 3.82, "Mg73–C77": 4.38, "Mg73–C78": 4.97}, "angles_deg": {"C74–Mg73–Ga5": 30, "C75–Mg73–Ga5": 31, "C76–Mg73–Ga5": 52, "C77–Mg73–Ga5": 58, "C78–Mg73–Ga5": 47, "Mg73–C74–P8": 156}, "imaginary_wavenumber_per_cm": 136, "stiff_vibrations_per_cm": [1301, 1373, 1555, 3082, 3087, 3181, 3192, 3203], "bonded_neighbours_Å": {"Ga5": "C75 2.13, P2 2.35, P17 2.36, P3 2.38", "P8": "Ga10 2.32, Ga11 2.33, Ga20 2.44, C74 2.34", "Mg73": "C86 2.32, C87 2.33, C85 2.36, C88 2.37, C84 2.38, P2 2.56, P3 2.67", "C74": "H79 1.07, C75 1.48, C78 1.48, P8 2.34", "C75": "H80 1.09, C76 1.47, C74 1.48, Ga5 2.13", "C76": "H81 1.08, C77 1.35, C75 1.47", "C77": "H82 1.08, C76 1.35, C78 1.47", "C78": "H83 1.09, C77 1.47, C74 1.48, Ga4 2.13"}, "bader_charges_e": {"Ga5": 0.95, "P8": -0.68, "Mg73": 1.67, "C74": -0.06, "C75": -0.28, "C76": -0.06, "C77": -0.04, "C78": -0.28, "sum over the atoms from the gas": 0.3}, "gap_eV": {"r²SCAN+rVV10": 1.54, "HSE06-D3(BJ)": 1.99}, "dipole_e_Å": 0.1, "other_bonds_since_the_reactants": "P2–Mg73, P3–Mg73 and Ga4–C78 formed"}, {"state": "the path's end", "is": "a minimum", "energy_eV": -0.24, "lengths_Å": {"Mg73–Ga5": 3.17, "C74–P8": 1.94, "Mg73–C74": 5.19, "Mg73–C75": 4.34, "Mg73–C76": 4.13, "Mg73–C77": 4.67, "Mg73–C78": 5.25}, "stiff_vibrations_per_cm": [1359, 1369, 1599, 2971, 3044, 3057, 3158, 3182], "bonded_neighbours_Å": {"Ga5": "C75 2.07, P17 2.36, P2 2.39, P3 2.40", "P8": "C74 1.94, Ga10 2.35, Ga11 2.39, Ga20 2.42", "Mg73": "C86 2.35, C87 2.36, C85 2.43, C88 2.44, C84 2.47, P2 2.53, P3 2.62", "C74": "H79 1.09, C78 1.55, C75 1.55, P8 1.94", "C75": "H80 1.09, C76 1.48, C74 1.55, Ga5 2.07", "C76": "H81 1.08, C77 1.34, C75 1.48", "C77": "H82 1.08, C76 1.34, C78 1.48", "C78": "H83 1.09, C77 1.48, C74 1.55, Ga4 2.08"}, "bader_charges_e": {"Ga5": 0.96, "P8": -0.42, "Mg73": 1.67, "C74": -0.25, "C75": -0.29, "C76": -0.06, "C77": -0.05, "C78": -0.28, "sum over the atoms from the gas": 0.07}, "gap_eV": {"r²SCAN+rVV10": 1.58, "HSE06-D3(BJ)": 2.09}, "dipole_e_Å": 0.25, "other_bonds_since_the_reactants": "P2–Mg73, P3–Mg73, Ga4–C78, Ga5–C75 and Ga11–C84 formed"}]}, "structures": {"about": "Positions in Å of the reacting groups and the atoms that hold them, with the vacuum along +z. The slab is periodic in its plane, so two bonded atoms may be printed a cell apart. The minima and saddles are r²SCAN+rVV10's.", "the path's start": "P2 3.85 1.23 15.12; P3 7.69 1.18 15.15; Ga4 1.91 2.32 14.52; Ga5 5.79 2.33 14.52; P8 3.83 6.50 15.15; Ga10 1.93 7.67 14.56; Ga11 5.73 -3.06 14.83; P17 5.78 4.05 13.00; Ga20 3.85 5.39 13.09; Mg73 5.28 -0.59 18.80; C74 4.51 1.48 19.45; C75 5.82 1.64 18.93; C76 6.72 0.92 19.76; C77 5.97 0.32 20.80; C78 4.60 0.66 20.61; H79 3.61 1.91 19.05; H80 6.09 2.21 18.05; H81 7.79 0.86 19.63; H82 6.37 -0.28 21.61; H83 3.78 0.37 21.25; C84 5.59 -1.60 16.71; C85 6.30 -2.41 17.67; C86 5.36 -2.98 18.54; C87 4.06 -2.52 18.16; C88 4.19 -1.66 17.07; H89 6.05 -0.83 16.10; H90 7.36 -2.56 17.69; H91 5.57 -3.68 19.33; H92 3.13 -2.82 18.62; H93 3.41 -1.12 16.56", "saddle 1": "P2 3.86 1.24 15.12; P3 7.70 1.18 15.14; Ga4 1.90 2.32 14.54; Ga5 5.80 2.35 14.51; P8 3.83 6.50 15.15; Ga10 1.92 7.65 14.56; Ga11 5.73 -3.03 14.85; P17 5.78 4.06 12.99; Ga20 3.85 5.40 13.09; Mg73 5.15 0.20 18.08; C74 4.31 2.25 18.78; C75 5.63 2.46 18.31; C76 6.51 1.73 19.15; C77 5.74 1.07 20.14; C78 4.37 1.40 19.91; H79 3.41 2.69 18.36; H80 5.92 3.10 17.50; H81 7.59 1.69 19.06; H82 6.11 0.44 20.92; H83 3.53 1.05 20.50; C84 5.59 -1.48 16.53; C85 6.43 -1.87 17.64; C86 5.61 -2.26 18.70; C87 4.25 -2.09 18.30; C88 4.22 -1.59 17.00; H89 5.92 -0.78 15.77; H90 7.51 -1.86 17.63; H91 5.94 -2.63 19.65; H92 3.38 -2.34 18.90; H93 3.34 -1.35 16.42", "saddle 2": "P2 3.83 1.28 14.91; P3 7.71 1.15 15.10; Ga4 1.82 2.36 14.51; Ga5 5.83 2.48 14.74; P8 3.83 6.54 15.18; Ga10 1.92 7.66 14.57; Ga11 5.73 -2.97 14.94; P17 5.79 4.06 13.05; Ga20 3.87 5.42 13.12; Mg73 4.69 0.74 17.18; C74 4.35 3.41 17.57; C75 5.70 3.32 17.14; C76 6.37 2.39 17.99; C77 5.44 1.91 18.93; C78 4.17 2.53 18.65; H79 3.60 4.05 17.14; H80 6.20 4.09 16.55; H81 7.41 2.13 17.95; H82 5.65 1.23 19.75; H83 3.26 2.39 19.22; C84 5.64 -1.49 16.59; C85 6.46 -1.92 17.68; C86 5.66 -2.26 18.75; C87 4.31 -1.99 18.40; C88 4.26 -1.48 17.11; H89 6.04 -0.77 15.87; H90 7.54 -1.96 17.65; H91 5.99 -2.66 19.70; H92 3.44 -2.22 19.01; H93 3.37 -1.35 16.52", "saddle 3": "P2 3.92 1.06 15.01; P3 7.60 1.26 15.11; Ga4 2.01 2.48 15.09; Ga5 5.67 2.64 14.88; P8 3.82 6.62 15.02; Ga10 1.84 7.74 14.55; Ga11 5.82 -3.13 14.64; P17 5.73 4.05 12.99; Ga20 3.80 5.43 12.90; Mg73 5.71 -0.07 16.45; C74 3.84 4.40 15.80; C75 5.08 3.94 16.45; C76 4.62 3.36 17.73; C77 3.27 3.32 17.78; C78 2.68 3.87 16.55; H79 3.79 4.26 14.74; H80 5.95 4.60 16.47; H81 5.29 3.03 18.51; H82 2.69 2.95 18.61; H83 1.78 4.48 16.63; C84 5.72 -2.21 17.50; C85 6.86 -1.49 17.94; C86 6.41 -0.35 18.64; C87 4.99 -0.37 18.65; C88 4.56 -1.51 17.95; H89 5.73 -3.22 17.13; H90 7.89 -1.78 17.78; H91 7.04 0.40 19.10; H92 4.35 0.38 19.10; H93 3.53 -1.81 17.78", "the path's end": "P2 3.90 1.24 15.04; P3 7.59 1.31 15.10; Ga4 1.94 2.66 15.13; Ga5 5.71 2.80 14.95; P8 3.82 6.49 14.92; Ga10 1.81 7.65 14.57; Ga11 5.86 -3.11 14.84; P17 5.75 4.05 12.95; Ga20 3.81 5.38 12.78; Mg73 5.69 -0.12 16.20; C74 3.82 4.69 15.65; C75 5.10 4.18 16.36; C76 4.58 3.59 17.62; C77 3.24 3.57 17.67; C78 2.62 4.13 16.44; H79 3.79 4.21 14.68; H80 5.91 4.90 16.50; H81 5.23 3.21 18.40; H82 2.65 3.16 18.48; H83 1.79 4.82 16.62; C84 5.71 -2.37 17.22; C85 6.85 -1.63 17.71; C86 6.37 -0.52 18.41; C87 4.94 -0.55 18.39; C88 4.53 -1.68 17.68; H89 5.74 -3.44 17.09; H90 7.88 -1.90 17.56; H91 6.98 0.24 18.87; H92 4.28 0.19 18.83; H93 3.52 -2.00 17.50"}, "notes_on_the_results": {"doubts": ["Mg73–C78 parted between intermediate 2 and intermediate 3, where no saddle was located, so the saddles given are those of other parts of the step."]}, "run_times": ["relaxations with the learned potential PET-MAD and D3(BJ) (72 atoms): 25 s on 8 vCPUs (AMD EPYC).", "search for the step's paths with the learned potential PET-MAD and D3(BJ) (93 atoms): 3,784 s on 16 vCPUs (AMD EPYC).", "r²SCAN+rVV10 relaxation in our DFT code, with the learned potential PET-MAD choosing the steps, 4 runs (72 to 93 atoms): 58 to 404 s each on 16 vCPUs (AMD EPYC, Intel Xeon).", "r²SCAN+rVV10 single point in our DFT code, with a search for lower electronic states, 13 runs (72 to 93 atoms): 93 to 331 s each on 16 vCPUs (AMD EPYC, Intel Xeon).", "r²SCAN+rVV10 relaxation of a molecule in our DFT code, with the learned potential PET-MAD choosing the steps (21 atoms): 46 s on 8 vCPUs (AMD EPYC).", "r²SCAN+rVV10 single point of a molecule in our DFT code, with a search for lower electronic states (21 atoms): 45 s on 8 vCPUs (AMD EPYC).", "r²SCAN+rVV10 search for saddles and their ends in our DFT code, with the learned potential PET-MAD choosing the steps, 3 runs (93 atoms): 3,219 to 8,684 s each on 16 vCPUs (AMD EPYC).", "rev-vdW-DF2 single point of a molecule in our DFT code, with a search for lower electronic states (21 atoms): 21 s on 8 vCPUs (AMD EPYC).", "RPBE single point of a molecule in our DFT code, with a search for lower electronic states (21 atoms): 12 s on 8 vCPUs (AMD EPYC).", "HSE06-D3(BJ) single point of a molecule in our DFT code, with a search for lower electronic states (21 atoms): 11 s on one H200.", "ωB97M-V single point of a molecule in our DFT code, with a search for lower electronic states (21 atoms): 17 s on one H200.", "rev-vdW-DF2 single point in our DFT code, with a search for lower electronic states (72 atoms): 95 s on 16 vCPUs (AMD EPYC).", "RPBE single point in our DFT code, with a search for lower electronic states (72 atoms): 42 s on 16 vCPUs (AMD EPYC).", "HSE06-D3(BJ) single point in our DFT code, with a search for lower electronic states (72 atoms): 17 s on one H200.", "ωB97M-V single point in our DFT code, with a search for lower electronic states (72 atoms): 40 s on one H200.", "rev-vdW-DF2 single points on 6 structures in our DFT code, with a search for lower electronic states (93 atoms): 709 s on 16 vCPUs (Intel Xeon).", "RPBE single points on 6 structures in our DFT code, with a search for lower electronic states (93 atoms): 750 s on 16 vCPUs (Intel Xeon).", "HSE06-D3(BJ) single points on 6 structures in our DFT code, with a search for lower electronic states (93 atoms): 112 s on one H200.", "ωB97M-V single points on 6 structures in our DFT code, with a search for lower electronic states (93 atoms): 269 s on one H200.", "r²SCAN+rVV10 force constants by finite differences in our DFT code, 7 runs (72 to 93 atoms): 675 to 2,261 s each on 16 vCPUs (AMD EPYC, Intel Xeon).", "r²SCAN+rVV10 force constants by finite differences in our DFT code (21 atoms): 207 s on 8 vCPUs (AMD EPYC)."]}